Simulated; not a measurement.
{"subject": "Diffusion of one Pd adatom on bare α-quartz SiO₂(0001), closed by siloxane bridges", "series": ["Adatoms on bare α-quartz SiO₂(0001), closed by siloxane bridges, in which the adatom changes", "Pd adatoms on bare faces of compounds and semiconductors, in which the substrate changes"], "substrate": "The cell has H₁₄O₇₇Si₃₅ and one adatom, in 12.88 × 12.88 Å at 120°, and is 23.4 Å high. The slab was cut from the bulk crystal, with five planes of Si. Its lowest layers are held at the bulk's places, and their cut bonds are capped with OH. Its top was annealed with the learned potential PET-MAD-S 1.6, and r²SCAN+rVV10 then chose among several forms. Its lattice constants are r²SCAN+rVV10's. Its highest filled level lies at its back. The clean slab was relaxed in each semilocal method, also from one random shake, which found nothing lower by over 0.02 eV.", "method": {"r²SCAN+rVV10": "Plane-wave PAW in the DFT code, with a cutoff of 570 eV (the middle of a smooth one), 2 × 2 k-points centred on Γ, Gaussian smearing of 0.01 eV extrapolated to zero, and a dipole correction. Spin is collinear, with a free moment. Each site and saddle is converged to 0.03 eV/Å on DFT's own forces, and each saddle's DFT curvature along its path is negative or nearly zero, unless a doubt says otherwise. Forces had an SCF tolerance of 1e-6 eV an atom, which is looser than the default. Each energy had the default, and the program's search for lower electronic states.", "rev-vdW-DF2": "Converged in the same way in the same cell, with a cutoff of 510 eV. r²SCAN+rVV10's points didn't give its barriers, so it had a search of its own, from those paths.", "PBEsol": "Converged in the same way in the same cell, with a cutoff of 510 eV. r²SCAN+rVV10's points didn't give its barriers, so it had a search of its own, from those paths.", "HSE06+D3(BJ)": "Single points on r²SCAN+rVV10's structures, at 510 eV, with the search for lower electronic states. D3 has its published weights, under which its coefficients can jump along a path, so the barriers are HSE06's without it. Only each route's highest saddle was repeated.", "search": "The learned potential PET-MAD-S v1.6.0, corrected to this case's 80 r²SCAN+rVV10 points, proposed the structures. From 18 unlike places it found 3 sites and traced 7 paths between sites. Exchange with the surface's atoms isn't covered. Every energy here is DFT's, but which sites a saddle joins, and the stability of each point in other directions, rest on that corrected potential. Routes that stop at a minimum beneath the surface weren't sought.", "left_out": "The energies have no zero-point or thermal part, and no spin–orbit coupling. The cell is neutral, and the surface has no defects but those named."}, "known_errors": ["Against 87 measured barriers on flat faces, mostly of metals, r²SCAN+rVV10's median error is 26% (0.08 eV), more often too high than too low, which misses our mark of 20%. Between cases that share an adatom or a substrate and differ by over 0.1 eV, it has the right order in 169 of 186 pairs, with a mean error of 47% of the mean difference. The measurements have errors too, and those of different laboratories sometimes differ severalfold. Only 9 of them aren't on metals (Ge(001), Si(001), TiO2(110), graphene), and there the median error is 31% (0.09 eV), or 26% in PBEsol.", "Against 26 measured adsorption energies of metal atoms, nearly all on metals, r²SCAN+rVV10's median error is 26% (0.53 eV; always guessing the measured median gives 15%), and it binds too strongly in 21. That misses our mark of 10%.", "A harder search from other starts, begun on another potential, was made for 19 random cases of this sort (4 slower ones, on the less symmetric faces above all, had not ended, and may do worse). It changed 1 of 18 barriers by over 0.03 eV (+0.12 eV), and 3 more had a value in only one of the searches. Rearranged structures are only met by chance, and it met one over 0.1 eV below the usual search's lowest in 4 of those cases. In one its lowest site was 0.1 eV (3%) lower.", "Thicker or wider slabs of this sort weren't tried with an adatom."], "meanings": "An adsorption energy is from the clean slab and the free atom, and is negative where the atom binds. A barrier for hopping is the highest saddle on the lowest route that was found from the adatom's lowest site to a copy of it, less that site's energy. A structure counts as rearranged, and not as a site, if an atom of the slab has left its place, or if the adatom lies over 2 Å below where it would touch the slab from above (by covalent radii).", "doubts": ["Some of these results are doubtful; see the notes after them."], "energies_eV": {"barrier for hopping, in the easiest direction": {"r²SCAN+rVV10": 0.036, "rev-vdW-DF2": 0.065, "PBEsol": 0.064, "HSE06": 0.036}, "adsorption energy": {"r²SCAN+rVV10": -0.575, "rev-vdW-DF2": -0.418, "PBEsol": -0.511, "HSE06+D3(BJ)": -0.405}}, "agreement_between_methods": ["The barrier for hopping spans 0.029 eV among these 4 methods, or 58% of their mean size.", "The adsorption energy spans 0.170 eV among these 4 methods, or 36% of their mean size.", "They agree on the sign of each energy that more than one of them gives."], "rates_per_second": {"about": "At 25, 100, 250 and 400 °C, for crossing one copy of that saddle from the site that its barrier counts from, by transition-state theory with no tunnelling or recrossing. Every method takes r²SCAN+rVV10's prefactors, which treat the adatom alone, on a held slab, as a quantum harmonic oscillator. The prefactors haven't been checked against measurements, and an error of 0.1 eV in a barrier changes a rate 49-fold at 25 °C and 5.6-fold at 400 °C.", "hopping, in the easiest direction": {"prefactor": "1.1e12, 1.1e12, 1.1e12, 1.1e12 (from vibrations of 0.6, 0.8 and 2.9 THz at the site, and 0.6 and 1.9 THz across the saddle)", "note": "The barrier is under 3 kT from 25 °C in r²SCAN+rVV10, rev-vdW-DF2, PBEsol and HSE06. The motion is then no longer by separate hops, and the rate is only a scale.", "r²SCAN+rVV10": "2.8e11, 3.7e11, 5.0e11, 6.0e11", "rev-vdW-DF2": "9.0e10, 1.5e11, 2.6e11, 3.6e11", "PBEsol": "9.3e10, 1.5e11, 2.7e11, 3.7e11", "HSE06": "2.8e11, 3.7e11, 5.0e11, 6.0e11", "fastest_over_slowest": "3.1, 2.5, 1.9, 1.6"}}, "routes_in_r²SCAN+rVV10": {"barrier for hopping, in the easiest direction": "Routes of this height span the whole plane. On the corrected potential one of them has 2 moves, of 2.4 and 3.1 Å, and advances by (-4.6, 1.6) Å."}, "sites_and_saddles_in_r²SCAN+rVV10": {"lowest site": {"nearest_neighbours_A": "1 O at 2.25, 1 Si at 2.95, 1 Si at 3.14", "height_over_the_clean_slab's_outermost_atom_A": 1.94, "most_displaced_atom_of_the_slab": "O, by 0.08 Å", "adatom's_Bader_charge_e": 0.03, "adatom's_Hirshfeld_moment_muB": 0.0, "highest_filled_and_lowest_empty_level_at_the_sampled_k_points_from_the_vacuum_eV": {"r²SCAN+rVV10": [-4.21, -2.6], "HSE06+D3(BJ)": [-4.99, -2.21]}, "atoms_around_the_adatom_A": "Pd 0.00 0.00 0.00; O -0.02 0.19 -2.24; Si -1.10 -0.98 -2.55; Si -0.14 1.76 -2.59; O -0.58 -2.41 -2.03; O -2.56 -0.67 -1.94; O 1.13 2.52 -1.95; O -1.49 2.39 -2.03; O 2.04 -2.28 -1.94; O 3.11 0.81 -2.02; Si 0.78 -3.04 -2.59"}, "saddle of the hop": {"energy_over_the_lowest_site_eV": 0.036, "nearest_neighbours_A": "1 O at 2.55, 1 O at 2.66, 1 O at 2.81, 1 O at 3.35, 1 O at 3.42, 1 Si at 3.50, 1 Si at 3.58, 1 Si at 3.62", "height_over_the_clean_slab's_outermost_atom_A": 1.77, "most_displaced_atom_of_the_slab": "O, by 0.03 Å", "adatom's_Bader_charge_e": 0.03, "adatom's_Hirshfeld_moment_muB": 0.0, "highest_filled_and_lowest_empty_level_at_the_sampled_k_points_from_the_vacuum_eV": {"r²SCAN+rVV10": [-3.7, -2.56], "HSE06+D3(BJ)": [-4.57, -2.21]}, "adatom's_rough_share_of_the_motion_along_the_path": 1.0, "atoms_around_the_adatom_A": "Pd 0.00 0.00 0.00; O -1.44 0.60 -2.02; O 0.66 -1.87 -1.77; O 1.72 1.21 -1.85; O -1.96 -1.98 -1.86; O -0.26 2.91 -1.77; Si -2.48 -0.56 -2.40; Si -1.53 2.16 -2.42; Si -0.61 -2.64 -2.41; Si 1.20 2.63 -2.40; O 3.15 -0.99 -1.99; Si 2.12 -2.15 -2.40; Si 3.08 0.56 -2.41"}, "other site 1": {"energy_over_the_lowest_site_eV": 0.01, "nearest_neighbours_A": "1 O at 2.20, 1 Si at 3.07", "height_over_the_clean_slab's_outermost_atom_A": 2.14, "most_displaced_atom_of_the_slab": "O, by 0.06 Å", "adatom's_Bader_charge_e": 0.01, "adatom's_Hirshfeld_moment_muB": 0.0, "highest_filled_and_lowest_empty_level_at_the_sampled_k_points_from_the_vacuum_eV": {"r²SCAN+rVV10": [-4.16, -2.56]}, "atoms_around_the_adatom_A": "Pd 0.00 0.00 0.00; O -0.21 -0.11 -2.19; Si 1.27 -0.42 -2.77; Si -1.49 -0.90 -2.80; O 1.78 -1.84 -2.23; O 2.31 0.74 -2.39; O -2.83 -0.25 -2.23; O -1.38 -2.45 -2.38; O 0.87 2.94 -2.22; O -2.31 2.32 -2.36"}, "other site 2": {"energy_over_the_lowest_site_eV": 0.015, "nearest_neighbours_A": "1 O at 2.22, 1 Si at 3.08, 1 Si at 3.24", "height_over_the_clean_slab's_outermost_atom_A": 2.07, "most_displaced_atom_of_the_slab": "O, by 0.07 Å", "adatom's_Bader_charge_e": 0.02, "adatom's_Hirshfeld_moment_muB": 0.0, "highest_filled_and_lowest_empty_level_at_the_sampled_k_points_from_the_vacuum_eV": {"r²SCAN+rVV10": [-4.15, -2.57]}, "atoms_around_the_adatom_A": "Pd 0.00 0.00 0.00; O 0.03 0.26 -2.20; Si 1.41 -0.39 -2.71; Si -0.48 1.72 -2.71; O 1.50 -1.94 -2.31; O 2.67 0.40 -2.07; O -1.94 1.99 -2.08; O -1.00 -2.80 -2.07; O 0.56 2.85 -2.30; O -3.12 -0.33 -2.30; Si 0.45 -3.09 -2.70"}}, "in_the_other_searches": {"rev-vdW-DF2": {"lowest site": {"nearest_neighbours_A": "1 O at 2.23, 1 Si at 3.16", "size_of_the_adatom's_moment_muB": 0.0}, "saddle of the easiest hop": {"nearest_neighbours_A": "1 O at 2.54, 1 O at 2.66, 1 O at 3.09, 1 O at 3.43, 1 Si at 3.53, 1 Si at 3.62, 1 O at 3.64, 1 Si at 3.71", "size_of_the_adatom's_moment_muB": 0.0}}, "PBEsol": {"lowest site": {"nearest_neighbours_A": "1 O at 2.23, 1 Si at 2.51", "size_of_the_adatom's_moment_muB": 0.0}, "saddle of the easiest hop": {"nearest_neighbours_A": "1 O at 2.16, 1 Si at 3.00, 1 Si at 3.03", "size_of_the_adatom's_moment_muB": 0.0}}}, "clean_surface": {"band_edges_on_a_Γ_centred_3x3_mesh_from_the_vacuum_eV": {"r²SCAN+rVV10": [-8.75, -2.25], "HSE06+D3(BJ)": [-9.68, -1.99]}, "the_same_at_the_k_points_of_the_adatom's_runs,_which_can_miss_the_edges": {"r²SCAN+rVV10": [-8.75, -2.25], "HSE06+D3(BJ)": [-9.68, -1.99]}}, "free_atom": {"moment_muB": {"r²SCAN+rVV10": 0.0, "rev-vdW-DF2": 0.0, "PBEsol": 0.0, "HSE06+D3(BJ)": 0.0}}, "notes_on_the_results": {"doubts": ["For the lowest site, the program warned in HSE06+D3(BJ) that D3's coefficients switch near this geometry, which affects the adsorption energy."]}, "run_times": ["r²SCAN+rVV10 relaxation of a clean slab (126 atoms): 133 s on 16 vCPUs (AMD EPYC).", "search for sites and paths on the learned potential PET-MAD-S v1.6.0 (127 atoms): 162 s on 16 vCPUs (Intel Xeon).", "r²SCAN+rVV10 single points that steer the search in the DFT code, 22 runs (127 atoms): 145 to 839 s each on 16 vCPUs (AMD EPYC, AMD EPYC 9755, Intel Xeon, Intel Xeon 6975P-C, Intel Xeon Platinum 8259CL).", "search for sites and paths on the learned potential PET-MAD-S v1.6.0, corrected to the DFT points so far, 17 runs (127 atoms): 159 to 2,505 s each on 16 vCPUs (AMD EPYC, Intel Xeon).", "r²SCAN+rVV10 points that settle a minimum, and its search for lower states, in the DFT code, 3 runs (127 atoms): 398 to 680 s each on 16 vCPUs (AMD EPYC).", "r²SCAN+rVV10 points that settle a saddle, and its search for lower states, in the DFT code, 7 runs (127 atoms): 449 to 2,044 s each on 16 vCPUs (AMD EPYC, Intel Xeon).", "r²SCAN+rVV10 single point of a clean slab, with the search for lower states, in the DFT code (126 atoms): 94 s on 16 vCPUs (AMD EPYC).", "r²SCAN+rVV10 states of a free atom in the DFT code (1 atoms): 141 s on 8 vCPUs (AMD EPYC).", "r²SCAN+rVV10 single point of a clean slab, for its band edges, in the DFT code (126 atoms): 9 s on one H200.", "r²SCAN+rVV10 single points for the adatom's vibrations in the DFT code, 2 runs (127 atoms): 126 to 200 s each on 16 vCPUs (AMD EPYC).", "rev-vdW-DF2 relaxation of a clean slab, 2 runs (126 atoms): 51 to 111 s each on 16 vCPUs (AMD EPYC).", "rev-vdW-DF2 single point of a clean slab, with the search for lower states, in the DFT code (126 atoms): 117 s on 16 vCPUs (AMD EPYC).", "rev-vdW-DF2 states of a free atom in the DFT code (1 atoms): 38 s on 8 vCPUs (AMD EPYC).", "rev-vdW-DF2 points that settle a minimum, and its search for lower states, in the DFT code, 3 runs (127 atoms): 247 to 654 s each on 16 vCPUs (AMD EPYC).", "rev-vdW-DF2 points that settle a saddle, and its search for lower states, in the DFT code, 8 runs (127 atoms): 321 to 839 s each on 16 vCPUs (AMD EPYC, Intel Xeon).", "rev-vdW-DF2 single points that steer the search in the DFT code, 11 runs (127 atoms): 143 to 604 s each on 16 vCPUs (AMD EPYC, AMD EPYC 9755, Intel Xeon).", "PBEsol relaxation of a clean slab, 2 runs (126 atoms): 35 to 86 s each on 16 vCPUs (AMD EPYC).", "PBEsol single point of a clean slab, with the search for lower states, in the DFT code (126 atoms): 106 s on 16 vCPUs (AMD EPYC).", "PBEsol states of a free atom in the DFT code (1 atoms): 21 s on 8 vCPUs (AMD EPYC).", "PBEsol points that settle a minimum, and its search for lower states, in the DFT code, 5 runs (127 atoms): 407 to 1,932 s each on 16 vCPUs (AMD EPYC, Intel Xeon).", "PBEsol points that settle a saddle, and its search for lower states, in the DFT code, 8 runs (127 atoms): 234 to 808 s each on 16 vCPUs (AMD EPYC, Intel Xeon).", "PBEsol single points that steer the search in the DFT code, 8 runs (127 atoms): 108 to 319 s each on 16 vCPUs (AMD EPYC, AMD EPYC 9755, Intel Xeon, Intel Xeon 6975P-C).", "HSE06+D3(BJ) single point of a clean slab, with the search for lower states, in the DFT code (126 atoms): 33 s on one H200.", "HSE06+D3(BJ) states of a free atom in the DFT code (1 atoms): 50 s on 8 vCPUs (Intel Xeon).", "HSE06+D3(BJ) single point of a clean slab, for its band edges, in the DFT code (126 atoms): 13 s on one H100.", "HSE06+D3(BJ) single points, with the search for lower states, in the DFT code (127 atoms): 65 s on one H100."]}